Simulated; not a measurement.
{"formula": "Ba3Sn2Sb2", "space_group": "C2/m", "property": "refractive index and optical absorption", "method": {"name": "r²SCAN+rVV10 by independent particles, moved to HSE06's gap, without excitons, local fields, phonons or spin–orbit coupling", "program": "dft"}, "notes": ["Coordinates of k are in the reciprocal axes of the conventional cell."], "caution": "Some of these results are doubtful; see the notes after them.", "values": {"refractive_index_at_589_nm": null, "onset_of_direct_absorption_at_1_per_μm_eV": null}, "structure": {"cell": {"a": 13.076, "b": 4.805, "c": 9.747, "beta": 120.39}, "sites": [["Ba", "2a", 0, 0, 0], ["Ba", "4i", 0.165, 0, 0.6199], ["Sn", "4i", 0.2906, 0, 0.1045], ["Sb", "4i", 0.4581, 0, 0.7012]], "relaxed_in": "r²SCAN+rVV10", "starting_structure": "a calculated one from the Alexandria database"}, "ground_state": {"method": "r²SCAN+rVV10", "program": "dft", "energy_above_hull_meV_per_atom": 31, "magnetic_order": "none"}, "notes_on_the_results": {"notes": ["The unshifted direct gap is under 0.15 eV. The dipoles grow as one over that gap, and a shift doesn't shrink them, so the absorption near the edge can be far too high. So none of the figures in these notes is given as a value.", "Optical spectrum by independent particles, in the DFT code with r²SCAN+rVV10, without excitons, local fields, phonons or spin–orbit coupling. Every transition is moved up by 0.12 eV, which makes the least direct gap 0.18 eV, as in HSE06. That is also its band gap.", "The transition across r²SCAN+rVV10's least direct gap, at the zone-boundary point k = (1, 0, −0.5), is allowed: its Kane energy 2|p|²/m is 1.57 eV, as a mean over polarisations. That is summed over the 2 transitions within about 0.03 eV of the lowest.", "Averaged over polarisations, absorption reaches 1 per μm (10⁴ cm⁻¹) at 0.19 eV, which is 0.02 eV above the band gap of 0.18 eV, and 10 per μm at 0.81 eV. At 589 nm (2.10 eV) it is 32 per μm.", "Some polarisation reaches 1 per μm at 0.18 eV, and at 0.68 eV all of them do, a spread of 0.50 eV. The first polarisation lies nearly perpendicular to the ab plane and the last at 19° from a, 63° apart.", "Up to 7 eV, the mean ε₂, smoothed by 0.1 eV, has peaks of 11 at 0.9 eV and 17 at 3.0 eV.", "With the ions held, the mean permittivity is 22.41 in the static limit, for a long-wave index of 4.73 and a birefringence of 1.408. At 589 nm the mean refractive index is 3.81 (3.46 at 16° from c, 3.72 along b and 4.23 at 46° from a), with a birefringence of 0.770. That photon's energy lies above the direct gap, so the index there is the real part of a complex one, and can change fast with the wavelength. The mean index doesn't rise from 656 nm to 486, where it is 3.87 and 3.76, so it has no Abbe number.", "Sunlight (AM1.5G) offers 69.0 mA/cm² above the band gap of 0.18 eV, of which a film 500 nm thick on a mirror, with no reflection at its front, absorbs 68.8. With only the radiative loss of a perfect absorber with that gap, the film's efficiency would be 1.0%.", "The shift exceeds the gap that it corrects, so the strength of the absorption near the edge is uncertain. If p, d or f levels of Sb form a band edge, spin–orbit coupling mixes them, which can shrink the spread between polarisations.", "The remaining notes are on the crystal's structure and ground state.", "In r²SCAN+rVV10, a gap as narrow as this crystal's is often half the real one, or less."], "on_the_method": {"known_error": "Our tests don't cover a spectrum that fails its checks."}}, "run_times": {"this_property": ["HSE06 single point with band energies, 4 runs (7 atoms, 72 k-points): from 20 s to 26 s (both of those: bands at 7 k-points) on 16 vCPUs (AMD EPYC), summing to 96 s.", "r²SCAN+rVV10 single point with independent-particle optics (7 atoms, 120 k-points, 60-point k-mesh for the optics, 104 bands, k·p interpolation between the k-points): 56 s on 4 vCPUs (AMD EPYC).", "r²SCAN+rVV10 single point with independent-particle optics (7 atoms, 120 k-points, 1 k-point for the optics, 26 empty bands): 35 s on 4 vCPUs (AMD EPYC).", "Together these used 32 vCPU-minutes."]}}